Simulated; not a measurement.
{"title": "On bare amorphous HfO₂, TiF₄ converts the oxide: one Hf atom leaves with F ligands, and the rest of the reagent stays", "sort": "conversion", "process": "A model of a step in thermal atomic layer etching. Materials and reagents are varied systematically, so this pair needn't be a known or workable etch.", "surface": "bare amorphous HfO₂. The reacting atom is one of the top Hf atoms, chosen for its low coordination. It starts with 5 O as neighbours.", "notation": "Each energy is that of its equation's right side less the left, so it's negative where energy is released. What isn't in square brackets is a gas.", "series": [{"series": "On oxides, TiF₄ converts the oxide: a metal atom leaves with F ligands, and the rest of the reagent stays", "what_changes": "the surface", "here": "bare amorphous HfO₂"}, {"series": "On bare amorphous HfO₂, a reagent converts the oxide: one Hf atom leaves with F ligands, and the rest of the reagent stays", "what_changes": "the reagent", "here": "TiF₄"}], "method": {"slab": "The slab was cut from a glass that the learned potential PET-MAD-S 1.6 quenched from the melt, and that r²SCAN+rVV10 relaxed to zero stress. Its lower part is held, and carries three split water molecules. That potential placed the water, and annealed the slab, and r²SCAN+rVV10 then chose among several forms. For this record DFT relaxed all but the 49 held atoms of the slab's 93 (Hf₂₈H₆O₅₉), in a periodic cell of 11.05 by 10.82 Å at 92° (1.19 nm²) that is 30 Å high.", "dft": "Plane-wave PAW DFT in our DFT code, with a cutoff of 570 eV (around which the plane waves fade out), the Γ point alone, Gaussian smearing of 0.02 eV and a dipole correction. Each gas is one molecule in a box, at the same cutoff. Structures were converged on r²SCAN+rVV10's own forces, to 0.03 eV/Å unless a doubt says otherwise, by our optimiser, in which a learned potential only chooses the next point. Each energy is then a single point with a search for lower electronic states, magnetic ones included. The values in HSE06-D3(BJ), rev-vdW-DF2, RPBE and ωB97M-V are such single points on r²SCAN+rVV10's structures, and not those methods' own minima or saddles. RPBE has no dispersion term, so can put a state that dispersion binds, as it does a large adsorbed molecule, far too high.", "search": "Each changed surface was searched with the potential PET-MAD-S 1.6, learned from r²SCAN without spin, with D3(BJ) added, in 432 relaxations from random starts, short hot dynamics, ligands placed anew and hops of anions. Only forms in which every ligand is whole and bonded to some metal atom or the new centre, and no other metal atom has moved by over 1.6 Å, were counted. Those counts include a deeper search, from new starts and with more moves of anions, for the surface with 1 Ti in place of its Hf atom. Molecules' shapes and spins were searched with the learned potential OrbMol-v2. DFT relaxed the lowest one or few of each, and its own lowest is given. A lower form may exist."}, "known_errors": ["This sort of step hasn't been checked against measurements on surfaces.", "A search with twice the effort and another seed led DFT to a form of one of the changed surfaces over 0.1 eV lower in 11 of 46 repeated cases (by up to 1.33 eV). Those repeats were made without any deeper search. On halides, slabs with 1.5 to 2.1 times the atoms changed 12 cases' energies by 0.076 eV on average (2.1% of their mean size), and by at most 0.22. VASP, on the same structures and where it found the same total moments, changed 26 cases' energies by 0.035 eV on average (1.3% of their mean size), and by at most 0.18. A finer k-mesh changed 24 cases' energies by 0.007 eV on average (0.2% of their mean size), and by at most 0.08.", "With two or more ligands on the atom, one search alone can miss a far lower form. ", "Molecules and crystals passed our check of the changes between like cases, against measured or tabulated enthalpies, which include the vibrations that these energies lack. r²SCAN+rVV10's mean errors, with their shares of the enthalpies' mean size, were 0.17 eV (5%) for 19 sublimations of halides, 0.10 eV (9%) for 13 gaseous dimers and adducts, 0.31 eV (33%) for 9 gas reactions that each exchange two to four F for Cl (half of it from InF₃ alone) and 0.33 eV (35%) for 4 reactions that form gaseous acetylacetonates. In the first two groups its values mostly lie above the enthalpies. On r²SCAN+rVV10's structures the four shares were 4, 8, 50 and 52% in HSE06-D3(BJ); 11, 10, 39 and 46% in rev-vdW-DF2; 43, 42, 41 and 53% in RPBE; 4, 5, 35 and 24% in ωB97M-V.", "Energies are electronic ones, extrapolated to no smearing, with no zero-point, thermal or entropy terms and no spin–orbit coupling. They hold for this slab and coverage, and the slab's size wasn't varied for this case.", "These are differences between minima. No barrier was calculated, nor any decomposition of the ligands, and each gas is the one written molecule, though some would condense or form larger ones.", "A conversion counts from the free reagent and the bare surface, so it includes the binding of all that stays. The merely adsorbed reagent may lie far lower, so a negative value doesn't show that the oxide is etched."], "doubts": ["This is one patch of 1.2 nm² of one glass, whose sites differ from each other and from other patches'."], "values": [{"quantity": "energy of the conversion", "definition": "[the starting surface] + TiF₄ → [the surface with 1 Ti in place of its Hf atom] + HfF₄", "eV": {"r²SCAN+rVV10": 0.55, "HSE06-D3(BJ)": 0.5, "rev-vdW-DF2": 0.43, "RPBE": 0.19, "ωB97M-V": 0.67}, "agreement": "The 4 methods with dispersion agree on the sign, and span 0.24 eV, or 44% of r²SCAN+rVV10's value. RPBE, without dispersion, has the same sign as r²SCAN+rVV10."}], "states": {"about": "All of these are r²SCAN+rVV10's, unless a key names another method. An atom's number is its place in the cell, and a bonded neighbour is any atom within about 1.3 times the sum of the covalent radii. A slab's gap and edges are those of the whole thin slab at its k-points, surface states and underside included, so they aren't the material's own. Where a molecule has no bound empty level, its LUMO is a state of its box. The dipole is the whole cell's, and is positive where its positive end is on top. Numbers differ from state to state. Positions are those of the reacting atom, its ligands and their bonded neighbours, or of the atoms around a vacancy, with the vacuum along +z.", "each": [{"state": "the starting surface", "formula": "Hf₂₈H₆O₅₉", "bonded_neighbours_Å": {"Hf84": "O68 2.01, O83 2.01, O54 2.02, O81 2.06, O78 2.22"}, "bonds_that_tie_it_to_the_surface_Å": {"Hf84": [2.01, 2.01, 2.02, 2.06, 2.22]}, "bader_charges_e": {"Hf84": 2.67}, "gap_eV": {"r²SCAN+rVV10": 4.29, "HSE06-D3(BJ)": 5.35}, "band_edges_from_the_vacuum_eV": {"r²SCAN+rVV10": {"highest_filled": -7.09, "lowest_empty": -2.8}, "HSE06-D3(BJ)": {"highest_filled": -7.79, "lowest_empty": -2.43}}, "dipole_e_Å": -0.37, "positions_Å": "O54 0.50 6.81 13.90; O68 3.05 8.14 14.26; O78 0.85 4.96 15.83; O81 3.36 5.31 15.56; O83 0.99 8.44 15.93; Hf84 1.97 6.80 15.29"}, {"state": "TiF₄", "formula": "TiF₄", "bonded_neighbours_Å": {"Ti1": "F4 1.75, F5 1.75, F3 1.75, F2 1.75"}, "bader_charges_e": {"Ti1": 2.42, "F5": -0.61}}, {"state": "the surface with 1 Ti in place of its Hf atom", "formula": "Hf₂₇TiH₆O₅₉", "other_starts_relaxed_by_dft_lie_higher_by_eV": [0.0], "bonded_neighbours_Å": {"Ti93": "O68 1.84, O81 1.87, O83 1.88, O54 1.93, O78 2.52"}, "bonds_that_tie_it_to_the_surface_Å": {"Ti93": [1.84, 1.87, 1.88, 1.93, 2.52]}, "bader_charges_e": {"Ti93": 2.29}, "gap_eV": {"r²SCAN+rVV10": 3.19, "HSE06-D3(BJ)": 4.46}, "band_edges_from_the_vacuum_eV": {"r²SCAN+rVV10": {"highest_filled": -7.3, "lowest_empty": -4.11}, "HSE06-D3(BJ)": {"highest_filled": -8.01, "lowest_empty": -3.55}}, "dipole_e_Å": -0.49, "positions_Å": "O54 0.59 6.79 13.92; O68 3.05 8.17 14.27; O78 0.87 4.81 15.85; O81 3.36 5.64 15.53; O83 1.09 8.37 15.91; Ti93 2.05 6.93 15.18"}, {"state": "HfF₄", "formula": "HfF₄", "bonded_neighbours_Å": {"Hf1": "F5 1.89, F2 1.89, F4 1.89, F3 1.89"}, "bader_charges_e": {"Hf1": 2.78, "F2": -0.69, "F3": -0.69, "F4": -0.69, "F5": -0.69}, "homo_lumo_gap_eV": {"r²SCAN+rVV10": 9.38, "HSE06-D3(BJ)": 10.48}, "positions_Å": "Hf1 7.72 7.95 7.55; F2 6.52 6.53 7.22; F3 7.17 9.48 6.59; F4 7.73 8.34 9.40; F5 9.46 7.45 7.01"}]}, "run_times": ["r²SCAN+rVV10 relaxation in our DFT code, with the learned potential PET-MAD choosing the steps, 3 runs (93 atoms): 36 to 46 s each on 16 vCPUs (AMD EPYC).", "r²SCAN+rVV10 single point in our DFT code, with a search for lower electronic states, 3 runs (93 atoms): 100 to 109 s each on 16 vCPUs (AMD EPYC).", "search for low forms with the learned potential PET-MAD and D3(BJ), 4 runs (93 to 96 atoms): 1,976 to 3,287 s each on 16 vCPUs (AMD EPYC, Intel Xeon).", "search for low forms with the learned potential PET-MAD and D3(BJ) (93 atoms): 1,671 s on 32 vCPUs (AMD EPYC).", "rev-vdW-DF2 single point in our DFT code, with a search for lower electronic states, 2 runs (93 atoms): 45 to 79 s each on 16 vCPUs (AMD EPYC).", "RPBE single point in our DFT code, with a search for lower electronic states, 2 runs (93 atoms): 38 to 53 s each on 16 vCPUs (AMD EPYC).", "HSE06-D3(BJ) single point in our DFT code, with a search for lower electronic states, 2 runs (93 atoms): 17 to 23 s each on one H200.", "ωB97M-V single point in our DFT code, with a search for lower electronic states, 2 runs (93 atoms): 40 to 49 s each on one H200.", "search for a molecule's low forms with the learned potential OrbMol-v2, 2 runs (5 atoms): 13 to 16 s each on 8 vCPUs (Intel Xeon).", "r²SCAN+rVV10 relaxation of a molecule in our DFT code, with the learned potential OrbMol-v2 choosing the steps, 2 runs (5 atoms): 21 to 35 s each on 16 vCPUs (AMD EPYC).", "r²SCAN+rVV10 single point of a molecule in our DFT code, with a search for lower electronic states, 2 runs (5 atoms): 57 to 60 s each on 8 vCPUs (AMD EPYC).", "rev-vdW-DF2 single point of a molecule in our DFT code, with a search for lower electronic states, 2 runs (5 atoms): 22 to 32 s each on 8 vCPUs (AMD EPYC).", "RPBE single point of a molecule in our DFT code, with a search for lower electronic states, 2 runs (5 atoms): 11 to 19 s each on 8 vCPUs (AMD EPYC).", "HSE06-D3(BJ) single point of a molecule in our DFT code, with a search for lower electronic states, 2 runs (5 atoms): 11 s each on one H200.", "ωB97M-V single point of a molecule in our DFT code, with a search for lower electronic states (5 atoms): 10 s on one H200.", "ωB97M-V single point of a molecule in our DFT code, with a search for lower electronic states (5 atoms): 17 s on one H100."]}